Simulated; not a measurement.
{"formula": "In7GaO12", "space_group": "C2/c", "property": "band gap", "method": {"name": "HSE06, without phonons or spin–orbit coupling, but for the values that name the coupling", "program": "dft", "known_error": "In our tests on 31 oxides and halides of Zn, Cd, Ga, In, Ge, Sn or Sb, HSE06's gap was nearly always narrower than the measured one, by 0.55 eV on average."}, "notes": ["HSE06's band edges were sought on its k-mesh, at points where the ground state's bands lie at or near their edges, and where its own levels pointed to a narrower gap. So a place that symmetry doesn't fix is usually taken from those bands, and is only rough.", "Coordinates of k are in the reciprocal axes of the conventional cell."], "values": {"band_gap_eV": 2.66, "gap_type": "indirect", "valence_top_at": "near k = (0, 0, 0.3)", "conduction_bottom_at": "Γ", "least_direct_gap_eV": 2.69, "least_direct_gap_at": "Γ", "band_gap_with_spin_orbit_eV": 2.66}, "structure": {"cell": {"a": 14.171, "b": 10.045, "c": 10.043, "beta": 134.84}, "sites": [["In", "4a", 0, 0, 0], ["In", "4e", 0, 0.2204, 0.25], ["In", "4e", 0, 0.7093, 0.25], ["In", "8f", 0.2148, 0.2512, 0.7178], ["In", "8f", 0.2446, 0.4973, 0.5299], ["Ga", "4b", 0, 0.5, 0], ["O", "8f", 0.0841, 0.3729, 0.4545], ["O", "8f", 0.098, 0.1341, 0.7419], ["O", "8f", 0.1269, 0.3665, 0.0392], ["O", "8f", 0.1336, 0.4155, 0.7617], ["O", "8f", 0.1346, 0.1396, 0.2293], ["O", "8f", 0.1398, 0.0983, 0.5065]], "relaxed_in": "r²SCAN", "starting_structure": "an ordered model of a disordered alloy, made by putting other elements into a structure from the Materials Project or the Crystallography Open Database and relaxing it with the learned potential PET-OMat"}, "ground_state": {"method": "r²SCAN", "program": "dft", "energy_above_hull_meV_per_atom": 19, "band_gap_eV": 1.71, "magnetic_order": "none"}, "notes_on_the_results": {"notes": ["At their nearest, the two edges' k-points lie 0.26 Å⁻¹ apart.", "Spin–orbit coupling doesn't change the gap in r²SCAN on this structure, and so is taken not to change HSE06's."]}, "run_times": {"this_property": ["HSE06 single point with band energies (40 atoms, 3×3×3 k-mesh, bands at 7 k-points): 41 s on 32 vCPUs (AMD EPYC).", "r²SCAN+SOC single point with band energies (40 atoms, 24 k-points, with a search for the band edges over many further k-points): 29 s on 16 vCPUs (AMD EPYC).", "Together these used 30 vCPU-minutes.", "Of these, the runs added for a study of the band edges with spin–orbit coupling (methods run: r²SCAN+SOC) used 7.7 vCPU-minutes.", "A calculation may also rest on runs that weren't added for it."]}}